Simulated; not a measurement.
{"property": "XPS core-level shifts at a defect", "host": "monoclinic ZrO₂", "formula": "ZrO2", "space_group": "P2_1/c", "defect": "Nb on a site of Zr", "symbol": "Nb_Zr(+1)", "charge": 1, "series": ["Core-level shifts of the host's atoms around a guest on a site of Zr in monoclinic ZrO₂"], "method": "Every value is calculated by DFT, and not measured, in the plane-wave PAW program VASP 6.6.1. The cell has 144 sites, on a lattice from r²SCAN in our DFT code, with one mean-value k-point, a cutoff of 410 eV and the PAW files Nb_sv, O and Zr_sv. The start is the lowest state of this charge in an earlier search of many sites, shapes and spins, in r²SCAN and HSE06. Its relaxation is in the meta-GGA r²SCAN, as a closed shell. That state's bonds, charges and core levels are used to choose at most three atoms, within 5.5 Å of the defect. On that structure, r²SCAN, the screened hybrid HSE06 and the GGA PBEsol give each one's binding energy as the difference of two total energies (ΔSCF), without and with a whole core hole. Its electron leaves the cell, the valence electrons relax, and the atoms and the other core electrons are held. The hole has no spin, and there is no spin–orbit coupling. Such an energy holds a constant of the PAW file, so only its shift is given, from a reference in the same supercell. Our own code aligns each cell with the perfect one by its far atoms' core levels, and takes out the potential of a charged defect's images, as Kumagai and Oba's point charges (Phys. Rev. B 89, 195205) in the crystal's calculated static permittivity. Bader charges are from critic2, with the smooth valence density summed in the whole density's basins, so they can differ from all-electron ones. The warm-ups start from neutral atoms' density, which in a charged cell draws a harmless warning from VASP's mixer (BRMIX).", "definitions": "A positive shift is to a higher binding energy. It's that between two peaks of one sample, with one Fermi level, in the limit of few defects. A defect that moves the Fermi level also moves all the peaks together, which isn't counted. A charged defect's own potential is counted, with no screening by free carriers or by a nearby defect of the other sign. The initial-state part is from the Kohn–Sham core level in the ground state, and the screening part is the rest, which is negative where the electrons screen the hole better than at the reference. The final state is the one that an SCF with a closed shell reached, and there are no satellites, widths or intensities. Few atoms lie beside a dilute defect, so a shift doesn't show that its peak could be seen. A small v is a vacancy.", "lab_check": "This method missed its lab check, whose mark was a mean miss of 25%. On 36 shifts of a host's atom with one or two known bonds changed, r²SCAN's mean miss was 0.63 eV, or 56% of the measured shifts' mean size (59% in HSE06 and 52% in PBEsol). Of the 34 that were measured at 0.3 eV or more, it gave 33 the right sign and 1 almost no shift, but it gave the smaller shift of Si–H in silicon the wrong sign. All are lines of O, C, Si, Ge or As, so no metal's line was checked, and none was measured at a lone defect in a bulk crystal. They are of the same bond at a surface, at an interface or in a film, where its strain, screening and charge differ. Our shift was too large in 13 of the 14 where our defect was charged (mostly O–H), and too small in 15 of the 22 where it was neutral. On 6 shifts between two forms of a guest, mostly in heavily doped or implanted samples, r²SCAN's mean miss was 2.55 eV (89%), with every sign right. Most of that miss is from two shifts in SiO₂ between forms of opposite charge, which it made about 2.5 times too large.", "known_error": "In our tests in r²SCAN, a cell about twice as large moved 35 shifts at 16 charged defects by a mean 0.02 eV (1.5% of their mean size) and at most 0.08, and 12 shifts at 6 neutral ones by a mean 0.04 eV (6%) and at most 0.15, at a deep defect in silicon. A cutoff of 600 eV with harder PAW files for the light elements moved 20 shifts by a mean 0.01 eV (0.7%). Like atoms' core levels in the perfect cells differ by up to 0.04 eV, and mostly by under 0.01, so a shift of under 0.1 eV means little. Searching 61 defects again, with three times the random moves, found a lower state at 7 of their 183 stable charges (4%).", "notes": ["Nb's own line isn't given, as this defect is the reference for Nb's other forms in this crystal."], "lines": [{"line": "O 1s", "atom": "O2", "which": "the O whose bonds the defect changes most, or one of several such, which is on or near a site of its own, 1.9 Å from the nearest part of the defect", "neighbours_in_r²SCAN": "1 Nb at 1.92 Å and 2 Zr at 2.16 to 2.24 Å", "Bader_charge_in_r²SCAN_e": -1.22, "against": "the line of O on the same kind of site in the perfect crystal", "shift_eV": {"r²SCAN": 0.64, "HSE06": 0.69, "PBEsol": 0.61}, "shift_from_the_mean_line_of_all_its_sites_eV": {"r²SCAN": 0.42, "HSE06": 0.44, "PBEsol": 0.38}, "agreement_between_methods": "The three methods agree on the sign. They span 0.08 eV, or 12% of their mean size.", "parts_in_r²SCAN_eV": {"initial_state": 0.83, "screening": -0.19}, "alignment_and_images_included_in_r²SCAN_eV": 0.15, "reference_sites_in_r²SCAN": [{"share": 0.5, "neighbours": "4 Zr at 2.15 to 2.27 Å", "Bader_charge_e": -1.36, "shift_from_the_mean_eV": 0.22}, {"is_this_atom's": true, "share": 0.5, "neighbours": "3 Zr at 2.05 to 2.16 Å", "Bader_charge_e": -1.3, "shift_from_the_mean_eV": -0.22}]}, {"line": "Zr 3d", "atom": "Zr18", "which": "of the Zr at and around the defect, the one with the largest initial-state shift, which is on or near a site of its own, 3.9 Å from the nearest part of the defect", "neighbours_in_r²SCAN": "7 O at 2.05 to 2.24 Å", "Bader_charge_in_r²SCAN_e": 2.67, "against": "the line of Zr in the perfect crystal", "shift_eV": {"r²SCAN": 0.26, "HSE06": 0.27, "PBEsol": 0.25}, "agreement_between_methods": "The three methods agree on the sign. They span 0.02 eV, or 8% of their mean size.", "parts_in_r²SCAN_eV": {"initial_state": 0.27, "screening": -0.01}, "alignment_and_images_included_in_r²SCAN_eV": 0.14, "reference_sites_in_r²SCAN": [{"neighbours": "7 O at 2.05 to 2.27 Å", "Bader_charge_e": 2.66}]}], "structure_in_r²SCAN": {"shape": "One Nb lies on a 7-fold site of Zr, with 7 O at 1.92 to 2.26 Å.", "largest_force_eV_per_Å": 0.03, "triplet_above_the_closed_shell_at_this_structure_and_k_point_eV": 3.76, "nearest_and_most_shifted_atoms": {"columns": "atom, x, y and z (Å from the defect's middle), Bader charge (e), and initial-state shift (eV; O 1s and Zr 3d) from its own site in the perfect crystal, or for one of the defect's own atoms from its reference", "rows": ["Nb1 0.000 0.000 0.000 +2.83 –", "O2 -1.142 1.386 0.676 -1.22 +0.83", "O3 -1.594 -1.110 -0.284 -1.23 +0.60", "O4 0.644 -1.437 1.318 -1.30 +0.48", "O5 1.526 1.048 -0.934 -1.31 +0.48", "O6 -0.712 0.620 -1.854 -1.26 +0.45", "O7 1.129 1.010 1.606 -1.32 +0.36", "O8 1.088 -1.557 -1.232 -1.34 +0.20", "Zr9 -2.455 -0.462 -2.227 +2.67 +0.23", "Zr10 -0.396 2.155 2.641 +2.66 +0.22", "Zr11 0.451 2.157 -2.640 +2.67 +0.22", "Zr12 2.273 2.592 0.413 +2.66 +0.16", "Zr13 2.254 -2.631 0.386 +2.67 +0.16", "Zr14 2.694 -0.476 -2.228 +2.66 +0.14", "Zr15 1.835 -0.458 3.035 +2.67 +0.17", "O16 3.465 -1.156 -0.341 -1.30 +0.15", "Zr17 -2.914 2.593 0.398 +2.67 +0.26", "Zr18 -2.886 -2.647 0.428 +2.67 +0.27"]}, "primitive_cell_Å": ["5.1534 0.0000 -0.0098", "0.0000 5.2249 0.0000", "-0.8617 0.0000 5.2606"], "supercell_matrix": [[-1, -2, -1], [1, -2, 1], [-2, 1, 1]], "nearest_image_Å": 12.5}, "run_times": ["r²SCAN relaxation in VASP, with core levels and a triplet's single point (144 atoms): 1,502 s on 16 vCPUs (AMD EPYC).", "r²SCAN relaxation of the perfect cell in VASP, with core levels and Bader charges (144 atoms): 405 s on 16 vCPUs (AMD EPYC).", "r²SCAN single point in VASP, and its Bader charges in critic2, 2 runs (144 atoms): 184 to 312 s each on 16 vCPUs (AMD EPYC).", "r²SCAN single points without a core hole and with each, in VASP, from a semilocal warm-up, 3 runs (144 atoms): 577 to 752 s each on 16 vCPUs (AMD EPYC).", "HSE06 single point without a core hole, in VASP, from a semilocal warm-up, 2 runs (144 atoms): 890 to 1,351 s each on 16 vCPUs (AMD EPYC, Intel Xeon).", "HSE06 single point with a core hole, in VASP, from a semilocal warm-up, 5 runs (144 atoms): 841 to 1,271 s each on 16 vCPUs (AMD EPYC, Intel Xeon).", "PBEsol single points without a core hole and with each, in VASP, from a semilocal warm-up, 3 runs (144 atoms): 239 to 523 s each on 16 vCPUs (AMD EPYC, Intel Xeon).", "PBEsol single point without a core hole, in VASP, from a semilocal warm-up (144 atoms): 140 s on 16 vCPUs (AMD EPYC)."]}